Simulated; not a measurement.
{"formula": "La2PS", "space_group": "P4/mmm", "property": "surface energy and work function", "of": {"face": "(1 1 0)", "termination": "La2PS, with La2PS at 2.98 Å beneath it as cut"}, "method": {"name": "r²SCAN+rVV10 on a slab", "program": "dft", "known_error": "In our r²SCAN tests, work functions were 0.2 eV too low on average and up to 0.7 (37 faces of 16 crystals), and five elements' mean surface energies within 21% of measurement; compounds' are untested."}, "notes": ["The surface stress is rough: in our test on one face of a metal, it went from 0.8 to 1.9 N/m with the mesh and the thickness.", "The cut breaks 5.6 La–P (2.98 Å) and 5.6 La–S (2.98 Å) bonds per nm², for the two new faces together.", "The slab is bare and stoichiometric. A learned potential (PET-OMat) chose its cut and starting positions, from which r²SCAN+rVV10 relaxed it. A reconstruction may have been missed, and no other thickness was tried."], "structure": {"cell": {"a": 4.214, "c": 5.945}, "sites": [["La", "1a", 0, 0, 0], ["La", "1d", 0.5, 0.5, 0.5], ["P", "1b", 0, 0, 0.5], ["S", "1c", 0.5, 0.5, 0]], "relaxed_in": "r²SCAN+rVV10", "starting_structure": "a calculated one from the Alexandria database", "slab": {"atoms": 20, "thickness_A": 14.9, "surface_cell": {"a": 5.95, "b": 5.96, "gamma": 90.0}}}, "values": {"surface_energy_J_per_m2": 0.83, "work_function_eV": 2.59, "tensile_surface_stress_averaged_over_directions_N_per_m": 1.1, "outer_atoms_move_out_from_slab_middle_A": {"La": -0.12, "S": -0.01, "P": 0.06}}, "ground_state": {"method": "r²SCAN+rVV10", "program": "dft", "energy_above_hull_meV_per_atom": 1, "magnetic_order": "none"}, "run_times": {"this_property": ["The learned potential PET-OMat, first guess at the structure, which DFT may not use (4 atoms): 8 s on 4 vCPUs (AMD EPYC).", "The learned potential PET-OMat, screening and relaxations of candidate slabs, 3 runs (at most 112 atoms): from 29 s (1 face) to 94 s (13 faces) on 16 vCPUs (AMD EPYC), summing to 2.6 min.", "r²SCAN+rVV10 relaxation in a fixed cell, 4 runs (cell with vacuum, 5 steps): from 11 s (12 atoms, 81 k-points) to 41 s (32 atoms, 35 k-points) on 16 vCPUs, summing to 1.8 min.", "r²SCAN+rVV10 single point, 5 runs: from 9 s (8 atoms, 1,120 k-points) to 66 s (32 atoms, 70 k-points, cell with vacuum) on 16 vCPUs, summing to 2.3 min.", "r²SCAN+rVV10 single point, 2 runs (4 atoms): 15 s (1,859 k-points) and 1.7 min (2,200 k-points) on 4 vCPUs (Intel Xeon).", "Together these used 1.9 vCPU-hours.", "These runs were for 4 cuts of its faces together."]}}